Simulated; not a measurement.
{"formula": "C12H28O4P2Se4", "space_group": "P-1", "property": "Bader charges", "method": {"name": "r²SCAN+rVV10, with Bader's analysis of the density", "program": "our DFT code", "known_error": "In our tests on over 100 crystals, our DFT code's and VASP's mean charges of an element differed by 0.01 e in the median, and by about 0.3 e at most, in perchlorates, where our DFT code's match a calculation with all the electrons."}, "notes": ["Sites are numbered by element in the order of the structure's list, and are given only where an element's atoms differ by 0.05 e or more.", "A Bader charge is not an oxidation state: in a salt it's usually smaller, and in an alloy it also counts how the atoms share the space.", "Our own script averages the atoms' charges, and gives any maximum of the density on a bond between two like atoms of a non-metal or metalloid to those atoms.", "The remaining notes are on the crystal's structure and ground state.", "In a crystal of molecules, the gap in r²SCAN+rVV10 was typically 35 to 45% narrower than by G₀W₀ in our tests."], "structure": {"cell": {"a": 8.213, "b": 8.388, "c": 8.487, "alpha": 98.19, "beta": 112.22, "gamma": 93.13}, "sites": [["C", "2i", 0.1198, 0.0203, 0.3782], ["C", "2i", 0.1239, 0.4297, 0.8197], ["C", "2i", 0.2175, 0.6213, 0.6558], ["C", "2i", 0.2447, 0.217, 0.2413], ["C", "2i", 0.2481, 0.0528, 0.2946], ["C", "2i", 0.2423, 0.5782, 0.8295], ["H", "2i", -0.015, 0.0319, 0.2912], ["H", "2i", -0.0154, 0.4454, 0.7531], ["H", "2i", 0.0812, 0.6453, 0.5888], ["H", "2i", 0.1136, 0.2271, 0.1464], ["H", "2i", 0.1251, 0.8991, 0.4113], ["H", "2i", 0.1552, 0.1088, 0.4969], ["H", "2i", 0.1452, 0.4059, 0.9486], ["H", "2i", 0.1542, 0.3245, 0.7483], ["H", "2i", 0.245, 0.5204, 0.5767], ["H", "2i", 0.2746, 0.3113, 0.3543], ["H", "2i", 0.3069, 0.7281, 0.6694], ["H", "2i", 0.3431, 0.2375, 0.1865], ["H", "2i", 0.3824, 0.0365, 0.3795], ["H", "2i", 0.3815, 0.5651, 0.9021], ["P", "2i", 0.3187, 0.8, 0.1142], ["O", "2i", 0.1948, 0.9308, 0.1352], ["O", "2i", 0.1952, 0.7172, 0.9241], ["Se", "2i", 0.4133, 0.6564, 0.3032], ["Se", "2i", 0.4349, 0.0783, 0.8872]], "relaxed_in": "r²SCAN+rVV10", "starting_structure": "a measured one from the Crystallography Open Database"}, "values": {"mean_charges_e": {"C": 0.13, "H": 0.03, "P": 2.14, "O": -1.35, "Se": -0.31}, "charges_of_unlike_sites_e": {"C1": -0.01, "C2": -0.02, "C3": -0.01, "C4": -0.02, "C5": 0.42, "C6": 0.43, "Se1": -0.43, "Se2": -0.19}, "mean_basin_volumes_Å3": {"C": 9.0, "H": 7.2, "P": 8.7, "O": 14.7, "Se": 36.1}}, "ground_state": {"method": "r²SCAN+rVV10", "program": "our DFT code", "energy_above_hull_meV_per_atom": 81, "magnetic_order": "none"}, "run_times": {"this_property": ["Our DFT code, r²SCAN+rVV10 single point with Bader charges (50 atoms, 96 k-points): 35 s on 16 vCPUs (AMD EPYC)."]}}